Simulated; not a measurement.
{"formula": "PdGa", "space_group": "P2_13", "property": "sound speeds, the Debye temperature, and rough estimates of the thermal conductivity", "method": {"name": "Christoffel's equation for sound, starting from the crystal as relaxed in PBE", "program": "dft", "run_in": "PBE", "by_quantity": ["Debye temperature, longitudinal speed of sound, transverse speed of sound: PBE, from the elastic constants"], "in_general": "The elastic constants, from strained cells in the ground state's own method, give the speeds and the Debye temperature. Cahill's model gives the conductivity of a glass, and Slack's formula a rough one for the crystal, with no scattering calculated and the anharmonicity guessed from Poisson's ratio. In our test on 51 measured crystals, with r²SCAN's elastic constants, Slack's was typically off by a factor of 2.6, either way. The ground state's own program gives the stresses. Our own scripts fit the elastic constants to them, and apply the published formulas."}, "values": {"longitudinal_sound_speed_of_a_polycrystal_in_km/s": 4.53, "shear_sound_speed_of_a_polycrystal_in_km/s": 2.3, "Debye_mean_of_the_sound_speeds_in_km/s": 2.58, "highest_sound_speed_in_any_direction_in_km/s": 4.56, "lowest_sound_speed_in_any_direction_in_km/s": 2.27, "acoustic_impedance_of_a_polycrystal_in_MRayl": 43.4, "Debye_temperature_from_the_elastic_constants_in_K": 310, "least_lattice_thermal_conductivity_at_300_K_by_Cahill's_model_in_W/(m_K)": 0.76, "lattice_thermal_conductivity_at_300_K_by_Slack's_formula_in_W/(m_K)": null}, "structure": {"cell": {"a": 4.961}, "sites": [["Pd", "4a", 0.359, 0.359, 0.359], ["Ga", "4a", 0.6572, 0.6572, 0.6572]], "relaxed_in": "PBE", "starting_structure": "a measured one from the Crystallography Open Database"}, "notes_on_the_results": {"notes": ["Sound, from the elastic constants by the DFT code's PBE: in a polycrystal 4.53 km/s lengthwise and 2.30 in shear, from a bulk modulus of 129 GPa, a shear modulus of 50.9 GPa and a density of 9.58 g/cm³. Its acoustic impedance is 43.4 MRayl.", "The three waves' speeds in km/s are 4.56, 2.27 and 2.27 along a. Over all directions they range from 2.27 to 4.56.", "Debye temperature: 310 K, from a mean speed of 2.58 km/s, which is over the single crystal's directions and weights the slowest waves most.", "Cahill's model gives 0.76 W/(m K) at 300 K for the conductivity that its lattice would have as a glass, which is roughly the least that it could have.", "In PBE it is a metal, whose electrons carry and scatter heat, so Slack's estimate is left out."]}, "run_times": {"this_calculation": ["PBE relaxation in a fixed cell for the elastic constants, 2 runs (8 atoms, 14×14×14 k-mesh, 4 steps): 99 s to 1.8 min each on 16 vCPUs (AMD EPYC)."]}}